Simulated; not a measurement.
{"step": "CHCH(C)O* → CHCHO* + C*", "face": "Ir(211)", "about": "Part of a network of reactions for the thermal atomic layer deposition of Ir on itself. The slab was cut from the crystal at rev-vdW-DF2's lattice (a = 3.859 Å), and is 8.5 Å thick, with its lowest 50% of atoms held. It has (111) terraces three atoms wide, between (100) steps. In rev-vdW-DF2's tests of this slab with Cl, CO and an adatom, a finer k-mesh than the energies' moved an energy of adsorption by up to 0.008 eV (0.4%), a wider cell (where the site was the same) by 0.009 eV (0.5%), and more held layers by 0.02 eV (1.2%), where the percentages are of those energies' mean size.", "method": "Plane-wave PAW DFT in our DFT code. rev-vdW-DF2 made the structures and vibrations, from starts that learned potentials proposed, and r²SCAN+rVV10, optB88-vdW and RPBE are single points on those structures. optB88-vdW is close kin to rev-vdW-DF2, so their agreement shows little, and RPBE has no dispersion, so it binds large fragments too weakly. A star marks what is adsorbed. Each fragment is alone in its cell on a clean face, where a film that grows is crowded and rough. Energies are electronic, with no zero-point energy unless they say so. The slab is Ir72, with its lowest 36 atoms held, in a cell of 1.09 nm² by 25 Å, with a dipole correction. Its k-mesh is 2×2 shifted for structures and 3×3 shifted for energies, which are extrapolated from a Gaussian smearing of 0.2 eV. Each energy had a search for lower electronic states. rev-vdW-DF2's also tested for a magnet, and the other methods have spin only where it found one. Wavenumbers are with the slab held still, so by the reduced mass the stretch of a bond to one of its atoms is too low, by up to about half where that atom is much the lighter. Reactants and products are each at their lowest found, and apart, from runs that aren't among those timed here. Atoms count as bonded within 1.22 times the sum of their covalent radii plus 0.1 Å, and hollows of different stacking aren't told apart.", "search": "The learned potential PET-MAD began 18 scans and 40 guesses with the bonds half made, and refined the lowest, which it also tried at 24 other places. Another learned potential climbed from 32 copies of the lowest tops. DFT tried 1 of the lowest paths, and a lower one may exist. Moves between sites and conformers are taken to be faster than the step. One calculator jumped between all these structures, which is the likely cause of any warning on its trajectory's energy.", "known_errors": ["Against 15 barriers of small molecules on Ru, Rh, Ir and NiAl, derived from measurements (three are those of functionals that match molecular beams, one of them RPBE), the mean absolute error was 0.41 eV (46% of the mean size) in rev-vdW-DF2, 0.50 (55%) in r²SCAN+rVV10, 0.35 (39%) in optB88-vdW and 0.16 (18%) in RPBE. On average rev-vdW-DF2 put the 7 from the gas 0.56 eV (77%) too low, the 5 splittings on the surface 0.29 eV (31%) too low and the 3 recombinations 0.28 eV (22%) too high. In rev-vdW-DF2, 29 differences between them of over 0.2 eV (0.87 on average) were 58% off, and 86% had the right sign. So rev-vdW-DF2 missed our pass mark (0.2 eV and 25%, with differences under 50% off and 85% right in sign). RPBE met it. Trends between faces are barely tested. No measured case had a halogen, a precursor or a large ligand, or was on Mo or a silicide.", "A random 162 steps were searched again on PET-MAD alone, about three times as hard and from another seed. In rev-vdW-DF2 its top was over 0.1 eV lower (about 14% of a typical barrier) in 24, and that much higher in 11. Only 10 of the lower ones were converged saddles that lead to the products, and those were at most 0.5 eV lower.", "As a test of the program alone, VASP made r²SCAN+rVV10 single points on the same structures for 1099 steps of smaller fragments without spin. Its barriers differed from our DFT code's by a mean 0.004 eV (0.6% of their mean size), and by at most 0.03."], "outcome": "The top is a saddle that was converged on DFT's forces, with a negative curvature along its mode. DFT relaxations from its two sides gave the structures before and after it. Those could stop at 0.05 eV/Å, so either may be a shelf and no true minimum.", "top_above_the_reactants_eV": {"rev-vdW-DF2": 0.56, "r²SCAN+rVV10": 0.63, "optB88-vdW": 0.52, "RPBE": 0.59, "range": "0.11 eV, 19% of their mean size (0.11 eV without RPBE)"}, "reaction_energy_eV": {"rev-vdW-DF2": -0.68, "r²SCAN+rVV10": -0.69, "optB88-vdW": -0.8, "RPBE": -0.94, "range": "0.26 eV, 33% of their mean size (0.12 eV without RPBE)", "signs": "agree"}, "rates": {"about": "By transition-state theory, at kT/h over the highest in free energy of the top and the two sides, with no tunnelling, diffusion or count of equivalent paths. Where two fragments meet, a constant is per site, and is to be multiplied by both coverages. The adsorbate's atoms vibrate harmonically on a rigid slab, with imaginary modes and those under 50 cm⁻¹ raised to that, which understates the entropy of what is loosely bound.", "°C": [200, 300, 400], "forward": {"rev-vdW-DF2_zero_point_change_to_the_top_eV": -0.06, "rev-vdW-DF2_prefactor_over_the_top_at_300_°C_per_s": "9.6e+12", "log10_rate_constant_per_s": {"rev-vdW-DF2": [7.5, 8.5, 9.2], "r²SCAN+rVV10": [6.8, 7.9, 8.7], "optB88-vdW": [8.0, 9.0, 9.6], "RPBE": [7.2, 8.3, 9.0], "range": [1.2, 1.1, 0.9], "range_without_RPBE": [1.2, 1.1, 0.9]}}, "backward": {"rev-vdW-DF2_zero_point_change_to_the_top_eV": -0.03, "rev-vdW-DF2_prefactor_over_the_top_at_300_°C_per_s": "2.7e+12", "log10_rate_constant_per_s": {"rev-vdW-DF2": [-0.5, 1.8, 3.4], "r²SCAN+rVV10": [-1.3, 1.1, 2.8], "optB88-vdW": [-1.3, 1.1, 2.8], "RPBE": [-3.5, -0.7, 1.2], "range": [3.0, 2.5, 2.2], "range_without_RPBE": [0.8, 0.7, 0.6]}}}, "in_rev-vdW-DF2": {"apart": {"CHCH(C)O*": "C to 3 Ir; C to 2 Ir; O to 1 Ir", "CHCHO*": "C to 2 Ir; O to 1 Ir", "C*": "C to 3 Ir"}, "along_the_path": {"before": {"eV_against_the_top_on_the_structures_mesh": -0.51, "parting_C1–C2_Å": 1.55, "bonded": "C to 3 Ir; C to 2 Ir; O to 1 Ir"}, "top": {"eV_against_the_top_on_the_structures_mesh": 0.0, "parting_C1–C2_Å": 2.13, "bonded": "C to 3 Ir; C to 2 Ir; O to 1 Ir"}, "after": {"eV_against_the_top_on_the_structures_mesh": -0.26, "parting_C1–C2_Å": 2.89, "bonded": "C to 3 Ir; C to 2 Ir; O to 1 Ir"}}, "at_the_top": {"bonds_to_the_slab_Å": {"C1–Ir(s)": [1.95, 2.0, 2.0], "C4–Ir(s)": [2.08, 2.1], "O6–Ir(s)": [2.02]}, "own_bonds_Å": {"C2–H3": 1.1, "C2–C4": 1.5, "C4–H5": 1.1, "C2–O6": 1.3}, "bader_charge_e": -0.85, "bader_charges_e": {"C1": -0.46, "C2": 0.73, "H3": 0.08, "C4": -0.25, "H5": 0.05, "O6": -1.01}, "work_function_eV": {"clean": 5.53, "with_it": 5.28}, "d_band_centre_of_the_bonded_atoms_when_clean_eV": -2.13, "largest_move_of_a_slab_atom_Å": 0.17, "wavenumbers_cm-1": "333i 219 244 374 409 464 496 518 578 658 782 894 951 1132 1250 1319 2945 2976", "structure_Å": "C1 0.00 0.00 0.18; C2 -1.60 -0.40 1.53; H3 -1.18 0.15 2.39; C4 -2.78 0.23 0.84; H5 -3.15 1.07 1.45; O6 -1.50 -1.69 1.64; Ir(s) -0.66 -1.00 -1.42; Ir(s) 1.84 -0.12 -0.59; Ir(s) -0.30 1.75 -0.64; Ir(s) -2.74 0.80 -1.18; Ir(s) -4.22 -1.02 0.01; Ir(s) -2.09 -2.78 0.05"}}, "run_times": ["a search for a fragment's poses with the learned potential PET-MAD (78 atoms): 554 s on 16 vCPUs (AMD EPYC).", "a search for a step's saddles with the learned potential PET-MAD (78 atoms): 1,188 s on 16 vCPUs (AMD EPYC).", "rev-vdW-DF2 search for a saddle and its ends in our DFT code, with the learned potential PET-MAD choosing the steps (78 atoms): 1,024 s on 16 vCPUs (Intel Xeon).", "rev-vdW-DF2 relaxation of a slab in our DFT code (72 atoms): 37 s on 16 vCPUs (AMD EPYC).", "rev-vdW-DF2 single point on a slab in our DFT code, with a search for lower electronic states, 3 runs (72 to 78 atoms): 23 to 364 s each on 16 vCPUs (AMD EPYC).", "r²SCAN+rVV10 single point on a slab in our DFT code, with a search for lower electronic states, 2 runs (72 to 78 atoms): 120 to 432 s each on 16 vCPUs (AMD EPYC, Intel Xeon).", "optB88-vdW single point on a slab in our DFT code, with a search for lower electronic states, 2 runs (72 to 78 atoms): 48 to 179 s each on 16 vCPUs (AMD EPYC, Intel Xeon).", "RPBE single point on a slab in our DFT code, with a search for lower electronic states, 2 runs (72 to 78 atoms): 37 to 47 s each on 16 vCPUs (AMD EPYC).", "searches for saddles and their ends with a learned potential, and not DFT (78 atoms): 25 s on one shared H100.", "rev-vdW-DF2 force constants of an adsorbate by finite differences in our DFT code (78 atoms): 1,573 s on 16 vCPUs (Intel Xeon)."]}